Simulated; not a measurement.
{"formula": "Li2O", "space_group": "Fm-3m", "property": "phonon spectrum", "method": {"name": "harmonic phonons by finite displacements in r²SCAN", "program": "The DFT code for the forces and phonopy 4.13 for the interpolation, with our own scripts for the force constants and sums", "known_error": "In our tests of r²SCAN on insulators without moments, the highest optical frequency at Γ, without any longitudinal shift, was typically 1.3% from the measured one (91 crystals) and the entropy at 298 K 1.2% (62), with nine in ten within about 6 and 4%, but one soft polar mode was 30% too low."}, "notes": ["The force constants are from frozen waves at 29 distinct wavevectors, on a superlattice that is at least 25 Å across.", "The LO–TO splitting is from Born charges and ε∞ found by perturbation theory with r²SCAN.", "The optical frequencies at Γ are without the shift of the longitudinal modes.", "The sums over the modes are given whether or not the crystal survives to each temperature, and leave out anharmonicity and thermal expansion.", "An instability between the calculated wavevectors could be missed, as could a weak one to a uniform strain.", "The Debye temperature is that of a Debye spectrum with the same mean frequency, and can lie far from the usual one, which rests on the sound waves.", "The dispersion's lines are in the reciprocal axes of the conventional cell, and run from Γ up to the wave that doubles the primitive cell. At ζ = 0 the longitudinal modes have their shift for that direction.", "The remaining notes are on the crystal's structure and ground state.", "The gap in r²SCAN is typically 20 to 30% too narrow, by our tests."], "values": {"has_imaginary_modes": false, "highest_frequency_cm-1": 745, "optical_frequencies_at_gamma_cm-1": [459, 459, 459, 546, 546, 546], "highest_longitudinal_frequency_at_gamma_cm-1": 734, "frequencies_at_zone_boundary_cm-1": {"X": [247, 291, 291, 379, 379, 482, 602, 602, 745], "L": [287, 287, 420, 466, 466, 487, 487, 585, 586]}, "dispersion_cm-1": {"(ζ, 0, 0)": {"ζ = 0": [0, 0, 0, 459, 459, 546, 546, 546, 734], "ζ = 1/4": [99, 99, 183, 452, 452, 514, 554, 554, 735], "ζ = 1/2": [187, 187, 339, 425, 430, 430, 574, 574, 737], "ζ = 3/4": [257, 257, 310, 400, 400, 445, 594, 594, 742], "ζ = 1": [247, 291, 291, 379, 379, 482, 602, 602, 745]}, "(ζ, ζ, 0)": {"ζ = 0": [0, 0, 0, 459, 459, 546, 546, 546, 734], "ζ = 1/4": [139, 171, 230, 446, 469, 515, 529, 563, 712], "ζ = 1/2": [242, 298, 390, 428, 434, 467, 510, 609, 660], "ζ = 3/4": [258, 338, 358, 360, 420, 459, 573, 602, 700], "ζ = 1": [247, 291, 291, 379, 379, 482, 602, 602, 745]}, "(ζ, ζ, ζ)": {"ζ = 0": [0, 0, 0, 459, 459, 546, 546, 546, 734], "ζ = 1/8": [101, 101, 142, 459, 459, 540, 540, 546, 723], "ζ = 1/4": [191, 191, 273, 460, 460, 524, 524, 546, 690], "ζ = 3/8": [259, 259, 376, 462, 462, 501, 501, 554, 641], "ζ = 1/2": [287, 287, 420, 466, 466, 487, 487, 585, 586]}}, "density_of_states": {"bin_width_cm-1": 40, "percent_of_modes": [0, 0, 0, 1, 2, 3, 8, 9, 6, 8, 13, 13, 7, 6, 7, 6, 4, 4, 2]}, "mean_frequency_cm-1": 445, "mean_frequency_by_element_cm-1": {"Li": 473, "O": 390}, "debye_temperature_of_the_mean_frequency_K": 854, "widest_gap_cm-1": 0, "zero_point_energy_meV_per_atom": 82.8, "vibrational_free_energy_meV_per_atom": {"50 K": 83, "100 K": 83, "200 K": 79, "298 K": 70, "600 K": 9, "1000 K": -125}, "vibrational_entropy_J_per_K_mol_atoms": {"50 K": 0.1, "100 K": 1.1, "200 K": 6.0, "298 K": 11.9, "600 K": 26.0, "1000 K": 38.0}, "isochoric_heat_capacity_J_per_K_mol_atoms": {"50 K": 0.4, "100 K": 3.3, "200 K": 11.8, "298 K": 17.1, "600 K": 22.5, "1000 K": 24.0}, "isochoric_specific_heat_at_298_K_J_per_g_K": 1.72, "mean_on_site_force_constant_N_per_m": {"Li": 100, "O": 156}, "rms_displacement_along_one_axis_at_298_K_Å": {"Li": 0.095, "O": 0.073}, "rms_displacement_along_one_axis_at_0_K_Å": {"Li": 0.077, "O": 0.055}}, "measured": ["The measured heat capacity is 18.03 J/(K·mol of atoms), at 298 K (quoted by the CRC Handbook of Chemistry and Physics, 2000).", "The measured standard entropy is 12.53 J/(K·mol of atoms), at 298 K (quoted by the CRC Handbook of Chemistry and Physics, 2000).", "The measured highest Raman-active phonon that isn't an LO mode is about 520 cm⁻¹, by Raman spectroscopy (Raji-Adefila et al., arXiv:2306.08735, 2023).", "A measured heat capacity is at constant pressure, and so tends to lie above one at constant volume. It also includes any share of the spins and of the conduction electrons.", "A measured entropy includes any share of the spins and of the conduction electrons, and what expansion adds, which a value at a fixed volume leaves out.", "A measured frequency includes anharmonicity, which a harmonic one leaves out, and a mode that the measurement doesn't see can lie higher.", "Measured: heat capacity 13 cal/(mol K) (298 K).", "Measured: heat capacity 54.1 J/(mol K) (298 K).", "Measured: highest zone-centre phonon 520 cm⁻¹ (antifluorite, powder, Raman spectroscopy).", "Measured: standard entropy 37.6 J/(mol K) (298 K).", "Measured: standard entropy 37.6 J/(mol K) (cubic, 298.15 K)."], "structure": {"cell": {"a": 4.573}, "sites": [["Li", "8c", 0.25, 0.25, 0.25], ["O", "4a", 0, 0, 0]], "relaxed_in": "r²SCAN", "starting_structure": "a measured one from the Crystallography Open Database"}, "ground_state": {"method": "r²SCAN", "program": "dft", "energy_above_hull_meV_per_atom": 0, "magnetic_order": "none"}, "notes_on_the_results": {"notes": ["The zone's boundary is listed only where a wave doubles the cell. The softest mode there has 100% of its kinetic energy on Li, and moves the atoms mostly along the wavevector. Li moves furthest.", "The spectrum has no gap wider than 6 cm⁻¹."]}, "run_times": {"this_property": ["r²SCAN single point, 73 runs: from 1 s (3 atoms, 8×8×8 k-mesh) to 31 s (24 atoms, 64 k-points) on 4 vCPUs, summing to 19 min.", "r²SCAN DFPT permittivity and Born charges with their ground state (3 atoms, 7×7×7 k-mesh): 1 s on 4 vCPUs (AMD EPYC).", "phonopy, phonon spectrum and thermal properties from given force constants (3 atoms): 23 s on 4 vCPUs (AMD EPYC).", "phonopy, phonon density of states from given force constants (3 atoms): 21 s on 4 vCPUs (AMD EPYC).", "phonopy, phonon dispersion from given force constants (3 atoms): 18 s on 4 vCPUs (AMD EPYC).", "Together these used 81 vCPU-minutes."]}}